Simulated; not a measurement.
{"formula": "NbW2Fe9", "space_group": "R-3m", "property": "magnetic ground state among collinear orders", "method": {"name": "r²SCAN", "program": "dft", "known_error": "On metals of V to Ni other than oxides and halides in our tests, it told rightly whether a magnet has a net moment or is an antiferromagnet in 82 of 96, made strong magnets' net moments 14% too large on average, and gave moments to 13 of 22 that have no magnetic order. Its competing phases and elements may have used any of our builds. Put on one zero, their energies agreed within 0.13 meV per atom in nine of ten, but about one magnetic run in fifty ended in another state."}, "notes": ["The moments are spins alone, and a site's is that within a sphere whose radius is about 0.4 of its atom's shortest bond.", "A label such as Fe1 counts that element's sites, in the structure's order.", "The values with spin–orbit coupling rest on a further run, with no atom moved and the spins started along c. All the others leave it out.", "The polarisation is averaged over about 0.1 eV.", "Moments that are too large can reverse the polarisation's sign, as they do in iron.", "r²SCAN puts the magnetic metals Cr, Fe and Co too low in energy beside many of their compounds, so one that has been made can seem unstable, most of all where that element is among its competing phases.", "In our tests r²SCAN made most magnetic metals' net moments too large, a few by over half. A weak moment can be several times too large, and even a large one may not be real."], "caution": "Some of these results are doubtful; see the notes after them.", "structure": {"cell": {"a": 4.772, "c": 23.635}, "sites": [["Nb", "3a", 0, 0, 0], ["W", "6c", 0, 0, 0.1473], ["Fe", "3b", 0, 0, 0.5], ["Fe", "6c", 0, 0, 0.3329], ["Fe", "18h", 0.1653, 0.8347, 0.2481]], "relaxed_in": "r²SCAN", "starting_structure": "a calculated one from the Alexandria database"}, "values": {"magnetic_order": "ferrimagnetic", "kind_of_order_is_decided_in_this_method": true, "net_moment_μB_per_formula_unit": 20.78, "magnetisation_T": 1.56, "site_moments_μB": {"Nb": -0.58, "W": -0.08, "Fe1": 2.47, "Fe2": 2.57, "Fe3": 2.54}, "spin_polarisation_at_fermi_level_percent": 6, "with_spin_orbit": {"sizes_of_spin_moments_μB": {"Nb": 0.56, "Fe": {"from": 2.45, "to": 2.58}}, "net_spin_moment_μB_per_formula_unit": 20.82}, "without_it_on_the_same_k_points": {"sizes_of_spin_moments_μB": {"Nb": 0.56, "Fe": {"from": 2.47, "to": 2.58}}, "net_spin_moment_μB_per_formula_unit": 20.93}, "list_of_orders": [{"order": "parallel spins on Fe1, Fe2 and Fe3 with Nb opposed", "energy_meV_per_magnetic_atom": 0}, {"order": "spins opposed in half of the Fe1–Fe3 pairs at 2.37 Å, none of the Fe2–Fe3 pairs at 2.43 Å, none at 2.46 Å and half of the Fe1–Fe2 pairs at 3.95 Å", "energy_meV_per_magnetic_atom": 14.3}, {"order": "spins opposed in none of the Fe1–Fe3 pairs at 2.37 Å, none of the Fe2–Fe3 pairs at 2.43 Å, all at 2.46 Å and all of the Fe1–Fe2 pairs at 3.95 Å", "energy_meV_per_magnetic_atom": 89}]}, "ground_state": {"method": "r²SCAN", "program": "dft", "energy_above_hull_meV_per_atom": 191}, "notes_on_the_results": {"notes": ["By their coarse meshes of k-points, the list's energies can be several meV off.", "This is the lowest state found from 16 collinear starts. The list's distances and energies, per Fe, are from rougher runs with fewer k-points, on the structure relaxed from parallel spins. With the two compared states relaxed and with the full k-points, the best other state whose large spins aren't parallel lies 11.5 meV per Fe higher. The list leaves out further states, from +91 up."]}}